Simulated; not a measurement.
{"formula": "BaTe", "space_group": "Fm-3m", "property": "orbital make-up of the electronic states", "method": {"name": "r²SCAN+rVV10, with Löwdin's projections of the states", "program": "our DFT code", "known_error": "In our tests on 61 crystals, our DFT code and VASP agreed within 0.05 eV on a centre and 1 point on a share nine times in ten, but another choice of orbitals often changes a share by 10 to 60% of itself, and typically moves a centre by 0.1 eV, or by 0.3 for an early metal's d and 0.7 for a metal's p."}, "notes": ["Our DFT code projects the states on free atoms' orbitals, made orthogonal by Löwdin's method, and our own script averages over energy, so counts and shares are approximate.", "A shell's centre is the mean energy of the middle 80% of its filled states, over all its element's atoms, and its marks are the means around their 10% and 90% points. Its count includes its share of the bonds, so a formally empty shell has one too.", "Energies are from the valence-band top, and states are counted down to −17 eV. A shell may have gaps between its marks, so its centre is a mean and needn't be a level. Weight in a distant band can pull a mark far out, and the centre too.", "The shares of the highest filled and the lowest empty state are means over any states that are degenerate with them. Those within 0.3 eV can differ, since a flatter band nearby can outweigh that state.", "The rest of the states lies in shells that aren't named, such as most elements' outer s, or in no orbital, as between the atoms. Most metals' empty p shells aren't projected on, so their neighbours' counts and shares take in part of that weight.", "The empty d shell of Ba is projected on for the shares, and not for the counts.", "The d shell of Ba is wide enough to take in part of the neighbours' states, so its weight in the filled states can be too high.", "These states are calculated without spin–orbit coupling, which would split Ba 5p and Te 5p.", "The remaining notes are on the crystal's structure and ground state.", "The gap in r²SCAN+rVV10 is typically 20 to 30% too narrow, by our tests.", "With spin–orbit coupling a gap in r²SCAN+rVV10 is usually too narrow, so it needn't be nearer the real one than the gap without."], "structure": {"cell": {"a": 7.016}, "sites": [["Ba", "4a", 0, 0, 0], ["Te", "4b", 0.5, 0.5, 0.5]], "relaxed_in": "r²SCAN+rVV10", "starting_structure": "a measured one from the Crystallography Open Database"}, "values": {"filled_shells": {"Ba 5p": {"electrons_per_atom": 6.0, "centre_eV": -12.53, "lower_mark_eV": -12.7, "upper_mark_eV": -12.2}, "Te 5s": {"electrons_per_atom": 1.9, "centre_eV": -9.29, "lower_mark_eV": -10.2, "upper_mark_eV": -9.1}, "Te 5p": {"electrons_per_atom": 5.4, "centre_eV": -0.96, "lower_mark_eV": -1.7, "upper_mark_eV": -0.5}}, "shares_within_0.3_eV_of_the_valence_band_top_percent": {"Te 5p": 90, "Ba 5d": 7, "the rest": 2}, "shares_within_0.3_eV_of_the_conduction_band_bottom_percent": {"Ba 5d": 95, "Te 5p": 3, "the rest": 3}, "shares_of_the_highest_filled_state_percent": {"Te 5p": 97, "the rest": 3}, "shares_of_the_lowest_empty_state_percent": {"Ba 5d": 98, "the rest": 2}}, "ground_state": {"method": "r²SCAN+rVV10", "program": "our DFT code", "energy_above_hull_meV_per_atom": 0, "magnetic_order": "none"}, "notes_on_the_results": {"notes": ["The highest energy at which Ba 5p holds most of the states is −12.42 eV, and the next band begins 2.65 eV above that."]}, "run_times": {"this_property": ["Our DFT code, r²SCAN+rVV10 single point with density of states, 2 runs (2 atoms, 6×6×6 k-mesh, 14×14×14 k-mesh for the density of states): 4 to 6 s each on 4 vCPUs.", "Of these, the runs added for the analysis of the shells used 16 vCPU-seconds.", "Of these, the runs added for the analysis of the band edges used 24 vCPU-seconds."]}}